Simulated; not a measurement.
{"material": "amorphous Si₇₁B₂₄P₅ oxide", "nominal_atomic_percent": {"B": 8.26, "O": 65.58, "P": 1.72, "Si": 24.44}, "how_its_cells_were_made": "The learned potential PET-MAD-S 1.6 cooled 6 melts of about 100 atoms (starting temperature 4300 to 4500 K) at 120 K/ps, with its pressure corrected to DFT's, to 45% of their starting temperature, and then to 300 K in a few ps. VASP, in r²SCAN+rVV10 without spin, then relaxed each glass's atoms and volume at 0 K. Springs kept the hot anions from pairing. So fast a quench leaves more disorder than a real glass has, and the composition may really crystallise or unmix.", "cell": "Number 6 of 6. One cell's values scatter about the glass's.", "atoms_in_the_cell": {"B": 9, "O": 66, "P": 1, "Si": 25}, "structure": {"method": "A learned potential's quench, last relaxed in r²SCAN+rVV10 by our DFT code.", "cubic_cell_side_angstrom": 11.442, "positions_angstrom": {"B": [[2.68, 8.56, 10.79], [3.38, 2.69, 8.38], [1.86, 11.04, 10.85], [1.74, 7.82, 1.55], [9.05, 7.92, 9.41], [9.93, 6.7, 7.5], [4.03, 0.58, 10.89], [2.5, 3.05, 10.69], [8.7, 6.35, 2.24]], "O": [[4.88, 0.04, 0.34], [7.45, 6.13, 2.78], [3.19, 1.73, 7.42], [2.81, 8.19, 2.33], [2.52, 9.88, 10.58], [2.41, 2.88, 9.34], [6.05, 7.69, 4.26], [1.89, 5.79, 5.99], [8.38, 4.27, 10.33], [1.33, 9.36, 6.37], [8.97, 5.68, 1.1], [8.9, 1.62, 2.58], [4.53, 1.0, 9.69], [0.05, 0.95, 2.35], [10.65, 3.23, 1.41], [5.68, 0.8, 7.46], [1.84, 7.87, 0.19], [8.98, 5.71, 7.53], [3.71, 3.0, 11.36], [4.71, 10.03, 2.52], [5.98, 4.21, 11.08], [2.66, 0.68, 11.09], [4.27, 1.19, 2.57], [9.79, 7.82, 8.27], [9.39, 11.4, 10.39], [10.1, 1.56, 6.34], [3.23, 9.48, 4.61], [10.62, 2.8, 4.05], [3.64, 10.56, 6.98], [3.69, 5.55, 11.03], [7.52, 2.27, 0.47], [4.48, 3.52, 8.32], [9.0, 6.88, 10.29], [4.37, 5.47, 6.57], [6.7, 0.39, 2.17], [9.55, 7.17, 2.89], [3.69, 7.96, 10.09], [4.32, 0.88, 5.19], [4.18, 3.26, 4.08], [0.58, 7.39, 2.11], [0.51, 11.17, 10.81], [5.8, 5.14, 4.2], [6.86, 2.31, 9.39], [1.43, 3.4, 0.0], [3.43, 7.91, 6.72], [10.8, 2.16, 10.43], [11.03, 6.63, 6.73], [6.71, 4.5, 7.22], [2.1, 1.58, 3.89], [0.54, 11.08, 4.54], [4.67, 4.59, 1.86], [10.78, 4.86, 10.81], [11.4, 5.92, 4.24], [11.11, 0.41, 8.44], [11.18, 8.58, 4.38], [6.58, 2.98, 2.84], [2.14, 10.7, 2.52], [11.32, 4.03, 6.16], [8.75, 3.71, 5.75], [10.35, 10.32, 6.31], [5.26, 5.99, 8.95], [8.65, 11.26, 7.9], [6.81, 11.13, 9.65], [7.76, 6.11, 5.29], [2.72, 6.11, 8.52], [8.4, 9.09, 9.67]], "P": [[6.71, 6.41, 4.15]], "Si": [[4.52, 4.35, 0.28], [3.7, 1.73, 3.97], [4.21, 0.63, 6.78], [3.24, 9.58, 3.01], [7.41, 1.84, 2.02], [10.07, 0.19, 7.21], [5.15, 0.01, 1.92], [0.32, 5.54, 5.77], [1.22, 0.36, 3.29], [8.33, 10.68, 9.39], [11.27, 3.4, 11.36], [8.04, 4.98, 6.45], [6.02, 0.96, 9.04], [9.28, 5.45, 10.97], [10.42, 2.16, 2.59], [3.84, 6.41, 9.67], [2.93, 9.34, 6.18], [3.06, 6.36, 6.93], [7.19, 3.24, 10.67], [5.33, 3.96, 3.19], [10.2, 2.99, 5.59], [11.08, 7.28, 3.42], [10.84, 0.6, 10.03], [0.12, 9.78, 5.39], [5.24, 4.84, 7.77]]}}, "density": {"method": "The volume that VASP's r²SCAN+rVV10 gave after the learned potential's quench.", "known_error": "It was 4% from the measured density (root mean square) in 45 oxide glasses and dense films.", "g_per_cm3": 2.09}, "thermal_conductivity": {"method": "Calculated by the harmonic theory of Allen and Feldman, in r²SCAN+rVV10 without spin, by our plane-wave PAW DFT code. That relaxed the cell's atoms again at its volume, to 0.003 eV/Å, and found its force constants by perturbation theory, at 500 eV and Γ. They were interpolated to 4×4×4 wavevectors, with the long-ranged forces of the Born charges. A mode's diffusivity sums its couplings to the others by the heat flux, and we gave that sum's delta function a Gaussian's standard deviation of 1.6 meV, which is four spacings of the lower half of the modes. The modes have Bose–Einstein statistics, and the structure is frozen at every temperature. Anharmonicity, the long free paths of sound waves, any electrons' heat and a film's interfaces are left out.", "known_error": "It usually reads low, and it failed its check on films. For about 55 bulk oxide glasses at room temperature, it gave a median 0.8 of the measured value, and 0.65 to 1.1 for eight in ten. About a quarter of those were measured as diffusivities, which we multiplied by our own heat capacities. For 19 oxide and nitride films the median was 0.8 too, but that range was 0.5 to 1.6, and it predicted the changes between one laboratory's films no better than assuming none. In–Zn and In–Ga–Zn oxides read 0.45 to 0.75, and no oxide of Hf or Zr could be checked. Other temperatures are nearly unchecked, and the cold values can be much lower still, as Si₃N₄'s was at 100 K.", "cautions": ["Some of these results are doubtful; see the notes after them."], "at_300_k_w_per_m_k": 0.852, "along_x_y_and_z_at_300_k_w_per_m_k": [0.899, 0.813, 0.844], "by_temperature_w_per_m_k": {"100 K": 0.44, "150 K": 0.596, "200 K": 0.707, "250 K": 0.789, "300 K": 0.852, "400 K": 0.94, "500 K": 0.998, "600 K": 1.04}, "notes_on_the_results": {"cautions": ["In this cell, some interpolated modes away from Γ are imaginary, and are left out."]}}, "dielectric_response": {"method": "Perturbation theory in r²SCAN+rVV10 by our DFT code, on a shifted 2×2×2 mesh, with the ions' part from the harmonic modes at Γ. One soft mode can dominate that part in a cell.", "known_error": "These weren't themselves checked against measurements. In 356 oxide cells both constants were a median 2% above those of a method in VASP, whose static constant erred by about 25% against measured oxides. That one was 1.6 to 1.8 times too high for five of nine films with much La or Zr, and only 0.4 to 0.6 of the four highest measured constants, those of Nb₂O₅, SrTa₂O₆, LaLuO₃ and a bismuth borate.", "electronic_dielectric_constant": 2.11, "static_dielectric_constant": 3.66, "mean_born_charges_e": {"B": 2.32, "O": -1.59, "P": 3.36, "Si": 3.23}}, "run_times": ["r²SCAN+rVV10 relaxation, perturbation theory with a field and Allen–Feldman sums in our DFT code (101 atoms): 473 s on 16 vCPUs (AMD EPYC)."]}